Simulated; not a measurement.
{"series": "CH3N(CH)CH2* → CH3NCH* + CH2*, on the clean faces of conductors", "what_changes": "the face", "about": "These values are gathered from the members' own records, and the series may have further members that aren't given here. A pair of members is compared in the methods that have both. The methods disagree on it if two put it in opposite orders, each by more than any stated margin, and it's otherwise too close to tell if one is within that margin. Signs are counted likewise. A percentage is null where the mean size is within the margin. Agreement between methods doesn't show that they're right.", "quantities": [{"quantity": "the reaction's energy, in eV", "methods_and_checks": ["Plane-wave PAW DFT. rev-vdW-DF2 made the structures and vibrations, from starts that learned potentials proposed, and r²SCAN+rVV10, optB88-vdW and RPBE are single points on those structures. optB88-vdW is close kin to rev-vdW-DF2, so their agreement shows little, and RPBE has no dispersion, so it binds large fragments too weakly. A star marks what is adsorbed. Each fragment is alone in its cell on a clean face, where a film that grows is crowded and rough. Energies are electronic, with no zero-point energy unless they say so. Against 9 binding energies of H, O and small molecules on Ru, Rh and Ir, derived from measurements, the mean absolute error was 0.33 eV (29% of the mean size) in rev-vdW-DF2, 0.49 (43%) in r²SCAN+rVV10, 0.33 (29%) in optB88-vdW and 0.29 (25%) in RPBE. In rev-vdW-DF2, all of them were too strong. RPBE's error is mostly that of NH₃ and two alkanes, which it binds too weakly or not at all. In rev-vdW-DF2, 7 differences between them of over 0.2 eV (0.61 on average) were 25% off, and 100% had the right sign. So rev-vdW-DF2 missed our pass mark (0.2 eV and 25%, with differences under 50% off and 85% right in sign). Trends between faces are barely tested. No measured case had a halogen, a precursor or a large ligand, or was on Mo or a compound."], "members": [{"member": "Cu(111)", "rev-vdW-DF2": 0.54, "r²SCAN+rVV10": 0.32, "optB88-vdW": 0.57, "RPBE": 0.63}, {"member": "IrAl(110)", "rev-vdW-DF2": 0.32, "r²SCAN+rVV10": 0.29, "optB88-vdW": 0.38, "RPBE": 0.44}], "agreement": {"margin": 0.05, "all methods but RPBE": {"on_each_member's_sign": {"agree": 2, "disagree": 0}, "on_each_pair's_order": {"agree": 0, "disagree": 0, "too_close_to_tell": 1}}, "all methods": {"on_each_member's_sign": {"agree": 2, "disagree": 0}, "on_each_pair's_order": {"agree": 0, "disagree": 0, "too_close_to_tell": 1}}, "r²SCAN+rVV10 against rev-vdW-DF2": {"on_each_member's_sign": {"agree": 2, "disagree": 0}, "on_each_pair's_order": {"agree": 0, "disagree": 0, "too_close_to_tell": 1}, "mean_difference": -0.125, "mean_absolute_difference_as_percent_of_the_mean_size": 29.1, "mean_absolute_difference_in_changes_between_members_as_percent_of_their_mean_size": 86.4}, "optB88-vdW against rev-vdW-DF2": {"on_each_member's_sign": {"agree": 2, "disagree": 0}, "on_each_pair's_order": {"agree": 1, "disagree": 0}, "mean_difference": 0.045, "mean_absolute_difference_as_percent_of_the_mean_size": 10.5, "mean_absolute_difference_in_changes_between_members_as_percent_of_their_mean_size": 13.6}, "RPBE against rev-vdW-DF2": {"on_each_member's_sign": {"agree": 2, "disagree": 0}, "on_each_pair's_order": {"agree": 1, "disagree": 0}, "mean_difference": 0.105, "mean_absolute_difference_as_percent_of_the_mean_size": 24.4, "mean_absolute_difference_in_changes_between_members_as_percent_of_their_mean_size": 13.6}}}, {"quantity": "the barrier, as the rise from the reactants to the highest of them, the top and the products, in eV", "methods_and_checks": ["Plane-wave PAW DFT. rev-vdW-DF2 made the structures and vibrations, from starts that learned potentials proposed, and r²SCAN+rVV10, optB88-vdW and RPBE are single points on those structures. optB88-vdW is close kin to rev-vdW-DF2, so their agreement shows little, and RPBE has no dispersion, so it binds large fragments too weakly. A star marks what is adsorbed. Each fragment is alone in its cell on a clean face, where a film that grows is crowded and rough. Energies are electronic, with no zero-point energy unless they say so. Against 15 barriers of small molecules on Ru, Rh, Ir and NiAl, derived from measurements (three are those of functionals that match molecular beams, one of them RPBE), the mean absolute error was 0.41 eV (46% of the mean size) in rev-vdW-DF2, 0.50 (55%) in r²SCAN+rVV10, 0.35 (39%) in optB88-vdW and 0.16 (18%) in RPBE. On average rev-vdW-DF2 put the 7 from the gas 0.56 eV (77%) too low, the 5 splittings on the surface 0.29 eV (31%) too low and the 3 recombinations 0.28 eV (22%) too high. In rev-vdW-DF2, 29 differences between them of over 0.2 eV (0.87 on average) were 58% off, and 86% had the right sign. So rev-vdW-DF2 missed our pass mark (0.2 eV and 25%, with differences under 50% off and 85% right in sign). RPBE met it. Trends between faces are barely tested. No measured case had a halogen, a precursor or a large ligand, or was on Mo or a silicide."], "members": [{"member": "Cu(111)", "rev-vdW-DF2": 1.35, "r²SCAN+rVV10": 1.26, "optB88-vdW": 1.39, "RPBE": 1.52}, {"member": "IrAl(110)", "rev-vdW-DF2": 1.13, "r²SCAN+rVV10": 1.15, "optB88-vdW": 1.09, "RPBE": 1.32}], "agreement": {"margin": 0.05, "all methods but RPBE": {"on_each_member's_sign": {"agree": 2, "disagree": 0}, "on_each_pair's_order": {"agree": 1, "disagree": 0}}, "all methods": {"on_each_member's_sign": {"agree": 2, "disagree": 0}, "on_each_pair's_order": {"agree": 1, "disagree": 0}}, "r²SCAN+rVV10 against rev-vdW-DF2": {"on_each_member's_sign": {"agree": 2, "disagree": 0}, "on_each_pair's_order": {"agree": 1, "disagree": 0}, "mean_difference": -0.035, "mean_absolute_difference_as_percent_of_the_mean_size": 4.4, "mean_absolute_difference_in_changes_between_members_as_percent_of_their_mean_size": 50.0}, "optB88-vdW against rev-vdW-DF2": {"on_each_member's_sign": {"agree": 2, "disagree": 0}, "on_each_pair's_order": {"agree": 1, "disagree": 0}, "mean_difference": 0.0, "mean_absolute_difference_as_percent_of_the_mean_size": 3.2, "mean_absolute_difference_in_changes_between_members_as_percent_of_their_mean_size": 36.4}, "RPBE against rev-vdW-DF2": {"on_each_member's_sign": {"agree": 2, "disagree": 0}, "on_each_pair's_order": {"agree": 1, "disagree": 0}, "mean_difference": 0.18, "mean_absolute_difference_as_percent_of_the_mean_size": 14.5, "mean_absolute_difference_in_changes_between_members_as_percent_of_their_mean_size": 9.1}}}]}